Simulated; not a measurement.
{"formula": "Ti2PdGe2", "space_group": "P4/mbm", "property": "band gap", "method": {"name": "HSE06, without phonons or spin–orbit coupling", "program": "dft", "known_error": "In our tests HSE06 closed several narrow gaps, of up to 0.3 eV, and an optical one of 0.75 eV. A zero can also be false where the real crystal has a lower symmetry."}, "values": {"band_gap_eV": 0.0}, "structure": {"cell": {"a": 6.445, "c": 3.783}, "sites": [["Ti", "4g", 0.17, 0.67, 0], ["Pd", "2b", 0, 0, 0.5], ["Ge", "4h", 0.3657, 0.8657, 0.5]], "relaxed_in": "r²SCAN", "starting_structure": "a calculated one from the Alexandria database"}, "ground_state": {"method": "r²SCAN", "program": "dft", "energy_above_hull_meV_per_atom": 78, "band_gap_eV": 0.0, "magnetic_order": "none"}, "run_times": {"this_property": ["HSE06 single point with band energies (10 atoms, 108 k-points, bands at 7 k-points): 37 s on 16 vCPUs (Intel Xeon)."]}}